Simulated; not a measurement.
{"formula": "LaMnC2", "space_group": "Amm2", "property": "electric field gradients and quadrupole couplings", "method": {"name": "r²SCAN", "program": "dft", "known_error": "In our tests on 74 crystals, none a known magnet or with a U, 83 quadrupole couplings lay typically 10% from the measured ones, but small ones can be far off, and in four salts with nearly degenerate d orbitals Fe's Mössbauer splittings were mostly 1.6 to 3 times too large."}, "notes": ["The gradients are for atoms at rest. Vzz is the tensor's principal value of largest size. A coupling is the size of eQVzz/h, for the isotope's tabulated quadrupole moment Q (Stone, IAEA, INDC(NDS)-0833, 2021).", "The gradients are those of the magnetic state, whose order, uneven filling of the orbitals or slight distortion can give a site a gradient or an asymmetry that the structure's symmetry forbids. Where it makes a site's atoms differ, the largest is given. An NQR line leaves out the hyperfine field of that order, which would split it.", "The remaining notes are on the crystal's structure and ground state.", "r²SCAN can give a metal moments that are too large, or that the real one lacks, and can choose the wrong order."], "caution": "Some of these results are doubtful; see the notes after them.", "structure": {"cell": {"a": 4.009, "b": 4.7, "c": 6.217}, "sites": [["La", "2a", 0, 0, 0], ["Mn", "2b", 0.5, 0, 0.4052], ["C", "4e", 0.5, 0.1495, 0.7148]], "relaxed_in": "r²SCAN", "starting_structure": "a calculated one from the Alexandria database"}, "values": {"sites": {"La": {"Vzz_1e21_V_per_m2": -6.92, "asymmetry": 0.27, "isotope": "139La", "quadrupole_coupling_size_MHz": 34.5, "highest_NQR_line_MHz": 7.33}, "Mn": {"Vzz_1e21_V_per_m2": 11.3, "asymmetry": 0.47, "Vzz_axis": "along a", "isotope": "55Mn", "quadrupole_coupling_size_MHz": 90.0, "highest_NQR_line_MHz": 25.9}, "C": {"Vzz_1e21_V_per_m2": 2.21, "asymmetry": 0.85}}}, "ground_state": {"method": "r²SCAN", "program": "dft", "energy_above_hull_meV_per_atom": 4, "magnetic_order": "ferromagnetic"}, "notes_on_the_results": {"notes": ["By Löwdin's projections, Mn's d orbitals hold 5.60 electrons, and dxy + dx²−y² − (dxz + dyz)/2 − dz² is −0.12, with z along the axis of Vzz. These counts move charge from anions to cations, so they compare only between sites with like neighbours, and to about 0.03 electron. A positive imbalance makes Vzz more positive, but uneven p orbitals, which aren't counted, often outweigh it.", "At La and C, a coarser mesh of k-points may change the gradient by up to a quarter, or by 0.04 × 10²¹ V/m² where it is small.", "Where the asymmetry is near 1, Vzz's sign and axis say little."]}, "run_times": {"this_property": ["r²SCAN single point with electric field gradients, 2 runs (4 atoms, spin-polarised): 54 s (6,480 k-points) and 2.3 min (17,280 k-points) on 16 vCPUs (AMD EPYC).", "r²SCAN single point (4 atoms, 4,032 k-points, spin-polarised): 50 s on 16 vCPUs (AMD EPYC).", "Together these used 65 vCPU-minutes."]}}